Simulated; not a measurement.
{"material": "amorphous Fe₅₉P₂₃W₁₁Nb₇", "nominal_atomic_percent": {"Fe": 59.0, "Nb": 7.0, "P": 23.0, "W": 11.0}, "how_its_cells_were_made": "The learned potential PET-OMat-S 1.0 cooled 4 melts of about 100 atoms (starting temperature 1800 to 2000 K) at 20 to 22 K/ps, with its pressure corrected to DFT's, to 45% of their starting temperature, and then to 300 K in a few ps. VASP, in r²SCAN at one k-point, with collinear spin from a ferromagnetic start, then relaxed each glass's atoms and volume at 0 K. So fast a quench leaves more disorder than a real glass has, and the composition may really crystallise or unmix.", "cell": "Number 4 of 4. One cell's values scatter about the glass's.", "atoms_in_the_cell": {"Fe": 59, "Nb": 7, "P": 23, "W": 11}, "structure": {"method": "A learned potential's quench, relaxed in r²SCAN by VASP.", "cubic_cell_side_angstrom": 10.81, "positions_angstrom": {"Fe": [[3.38, 3.2, 1.61], [5.21, 8.92, 5.01], [3.82, 0.16, 9.77], [6.75, 2.35, 7.09], [2.89, 4.99, 4.86], [0.79, 0.42, 3.33], [9.33, 1.5, 3.82], [9.36, 2.39, 6.24], [10.49, 5.03, 2.33], [6.6, 10.16, 6.67], [7.39, 2.34, 0.73], [5.61, 1.08, 4.72], [0.84, 2.53, 1.94], [9.69, 1.1, 1.22], [8.86, 4.22, 4.42], [6.39, 1.08, 9.09], [4.27, 4.79, 10.26], [5.65, 6.61, 1.16], [8.69, 9.54, 0.91], [1.88, 6.82, 9.71], [6.56, 5.33, 3.21], [4.81, 3.7, 3.68], [10.29, 10.46, 9.75], [6.53, 6.33, 9.7], [2.52, 9.08, 0.25], [3.91, 6.61, 8.42], [3.76, 5.58, 2.49], [4.88, 2.11, 0.01], [8.59, 0.35, 7.7], [0.26, 1.22, 7.89], [2.45, 2.38, 10.29], [10.44, 6.19, 10.81], [1.7, 0.09, 6.04], [3.41, 10.41, 4.22], [0.51, 4.12, 4.91], [6.69, 3.72, 9.61], [0.28, 9.74, 1.46], [7.12, 2.93, 3.17], [5.72, 4.06, 1.28], [9.99, 10.63, 5.46], [2.15, 4.52, 8.78], [5.9, 7.91, 7.53], [4.68, 3.03, 5.92], [0.61, 8.54, 5.87], [7.56, 0.46, 2.43], [9.84, 3.79, 0.24], [9.44, 8.27, 4.42], [9.74, 7.57, 1.9], [1.71, 4.69, 0.51], [4.37, 6.82, 6.06], [8.22, 4.31, 6.94], [8.85, 5.25, 9.13], [5.2, 1.63, 2.37], [10.32, 7.85, 8.53], [0.46, 6.51, 4.14], [7.6, 9.88, 4.54], [10.76, 3.92, 7.35], [2.72, 7.53, 4.23], [8.63, 8.74, 6.69]], "Nb": [[7.62, 9.09, 9.21], [9.86, 6.25, 6.31], [8.94, 2.47, 9.01], [2.8, 2.11, 4.09], [5.87, 10.36, 0.56], [2.08, 9.21, 8.34], [7.1, 6.75, 5.4]], "P": [[6.56, 4.21, 5.28], [2.03, 9.33, 2.77], [0.51, 3.11, 9.44], [8.8, 6.29, 3.51], [0.91, 0.78, 0.31], [7.77, 1.04, 5.55], [0.22, 5.73, 8.62], [9.17, 3.12, 2.25], [3.4, 6.67, 0.57], [0.46, 1.79, 5.16], [5.63, 10.23, 3.13], [7.91, 6.86, 7.87], [0.28, 8.36, 10.6], [10.5, 9.84, 7.56], [7.7, 7.59, 0.43], [2.44, 1.01, 8.27], [9.47, 10.05, 3.02], [8.18, 0.45, 10.38], [5.34, 9.94, 8.53], [3.07, 8.88, 6.12], [1.79, 4.48, 2.93], [5.08, 6.87, 3.82], [3.57, 4.79, 7.01]], "W": [[4.65, 8.24, 10.04], [1.44, 7.19, 1.82], [4.35, 2.76, 8.45], [1.72, 6.46, 6.81], [7.09, 8.1, 2.78], [4.27, 8.51, 2.16], [2.98, 0.49, 1.47], [5.89, 5.04, 7.59], [2.16, 2.84, 6.67], [8.06, 5.32, 1.16], [4.23, 0.51, 6.77]]}}, "density": {"method": "The volume that VASP's r²SCAN gave after the learned potential's quench.", "known_error": "Against 31 measured amorphous metals it was 3% high on average, and its root-mean-square error in a change was 9%.", "g_per_cm3": 8.78}}